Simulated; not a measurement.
{"formula": "In2Ge2O7", "space_group": "Fd-3m", "property": "point defect", "of": {"defect": "interstitial Ge"}, "method": {"name": "HSE06 supercell at one k-point, with the atoms held where r²SCAN left them after a search in PBEsol, and corrected for its size", "program": "VASP 6.6.1, with our DFT code for the band gap and the permittivities, and pydefect 0.10.1 for the correction", "known_error": "This sort of defect wasn't checked systematically, but donors' levels deeper than 0.1 eV were 0.3 eV from measured ones on average, and anion vacancies' 0.5 eV."}, "notes": ["Only its likeliest places were calculated, so a lower one may have been missed. Only the nearest neighbours are listed, so longer bonds may be left out.", "The remaining notes are on the crystal's structure and ground state.", "The gap of an oxide of Zn, Cd, In or tetravalent Sn in r²SCAN is often half the real one."], "caution": "Some of these results are doubtful; see the notes after them.", "values": {"host_band_gap_eV": 3.09, "stable_charges": null, "transition_levels": [{"charges": "+4/+2", "above_valence_band_eV": null, "below_conduction_band_eV": null}, {"charges": "+2/+1", "above_valence_band_eV": null, "below_conduction_band_eV": null}, {"charges": "+1/0", "above_valence_band_eV": null, "below_conduction_band_eV": null}]}, "structure": {"origin_choice": 2, "cell": {"a": 9.738}, "sites": [["In", "16c", 0, 0, 0], ["Ge", "16d", 0.5, 0.5, 0.5], ["O", "8a", 0.125, 0.125, 0.125], ["O", "48f", 0.4214, 0.125, 0.125]], "relaxed_in": "r²SCAN", "starting_structure": "a calculated one from the Materials Project"}, "ground_state": {"method": "r²SCAN", "program": "our DFT code", "energy_above_hull_meV_per_atom": 0, "magnetic_order": "none"}, "notes_on_the_results": {"notes": ["Charges from +4 to 0 were calculated, in a supercell of 88 atoms whose images lie 9.7 Å apart. There, at one mean-value k-point, away from Γ, VASP relaxed 19 defect structures with PBEsol, and then, with r²SCAN, the best at each charge that the defect held. A relaxation stops, often at its first step in the second functional, once it is predicted to gain under 4 meV more in the first or 8 meV in the second, and that gain is counted. One that runs out of steps may have up to 50 meV left. The size correction (after Kumagai and Oba) uses a static permittivity of 19.8.", "VASP then ran HSE06 on three of the defect's structures and on the perfect cell, with the atoms held. Those are the states that were stable in r²SCAN or might become so, and the hybrid hasn't tested any other charge. The valence-band top is the perfect cell's highest level, moved by r²SCAN's step from its k-point to the true top, and the gap of 3.1 eV is HSE06's by our DFT code.", "As the Fermi level rises through the gap, the defect's charge seems to go from +4 to +2, then +1, then 0. (+4/+2) isn't settled: at a charge of +3, the search for a trapped electron found only one that has at most a quarter of its orbital on any one atom, and whose depth this method can't give. Such a carrier can still be a small polaron that one atom shares with its neighbours. By r²SCAN or r²SCAN+rVV10, with the self-interaction taken out, most that we examined had over two thirds of their orbital on seven atoms. Whatever that state's energy, the charges +4 and +2 cross 2.24 eV above the valence-band top and 0.85 eV below the conduction-band bottom. The charge of +2 may not be stable at all, since the state at a charge of +3 may lie lower. (+2/+1) is shallow: no deeper state of its electron was found, and a hydrogen-like model with a calculated band mass of 0.23 free-electron masses binds it by roughly 0.032 eV. (+1/0) is shallow: no deeper state of its electron was found, and a hydrogen-like model with a calculated band mass of 0.23 free-electron masses binds it by under 0.01 eV. No negative state was found to be stable in the gap.", "Counting from the valence-band top, the study from r²SCAN's energies, in the same gap, has (+4/+2) unsettled at 2.21 eV; (+2/+1) shallow, about 0.032 eV from the conduction-band bottom by a hydrogen-like model; (+1/0) shallow, under 0.01 eV from the conduction-band bottom by a hydrogen-like model.", "At a charge of +2, it has 4 O at 1.88 to 2.00 Å. At a charge of +4, it has 6 O at 1.86 to 1.99 Å.", "In HSE06 some of the charge is in a band at a charge of +1, so that state is left out.", "No run was made at a negative charge, since the search stops where PBEsol shows no level of the defect's own for more electrons, so such a state isn't ruled out.", "These further numbers aren't settled. A state at a charge of +1 isn't counted, since some of the charge is in a band. If it is counted, then by HSE06's own states, at +4, +2 and +1, (+2/+1) lies 1.00 eV inside the conduction band. The energy of an electron in a wide orbital depends on the cell. At its one k-point, the perfect crystal's lowest empty level lies 0.97 eV above the conduction-band bottom, and the electron gains up to 0.14 eV by exchange with itself.", "HSE06 often makes so wide a gap too narrow, by a few tenths of an eV or, in the widest, by over 2 eV, so levels may lie further from one edge or both than is given, and one just inside the true gap may be missed."]}, "run_times": {"this_property": ["Our DFT code, r²SCAN single point (22 atoms, 4×4×4 k-mesh): 5 s on 4 vCPUs (AMD EPYC 9R45).", "Our DFT code, HSE06 single point with band energies (22 atoms, 4×4×4 k-mesh, bands at 1 k-point): 37 s on 16 vCPUs (AMD EPYC).", "Our DFT code, r²SCAN single point with band energies (22 atoms, 5×5×5 k-mesh, bands at 4 k-points): 7 s on 4 vCPUs (AMD EPYC 9R45).", "Our DFT code, r²SCAN DFPT Γ-point phonons, permittivity and Born charges with their ground state (22 atoms, 4×4×4 k-mesh, further k-points of its own for the field's response): 2.2 min on 4 vCPUs (Intel Xeon).", "pydefect, finite-size charge corrections, 25 runs: 2 to 6 s each on 4 vCPUs (AMD EPYC), summing to 71 s.", "Its runs, timed or not, include those on the perfect crystal, and the semilocal search for the defect's structures."]}}